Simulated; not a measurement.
{"formula": "C18H18S4", "space_group": "P2_1/c", "property": "refractive index and optical absorption", "method": {"name": "r²SCAN+rVV10 by independent particles, moved to HSE06's gap, without excitons, local fields, phonons or spin–orbit coupling", "program": "dft", "known_error": "In our tests on three crystals of molecules or rare-gas atoms the refractive index was 6 to 9% too high, partly because their relaxed cells are denser than the measured ones."}, "notes": ["Local fields, which are strong in a molecule or a molecular ion, would lower the index most along its bonds, and can halve the birefringence.", "The onsets rest on HSE06's gap, which is too narrow in such crystals, and leave out excitons, which lower a real edge and so take back much of that error, or reverse it. In our two tests, that gap lay 0.3 and 0.4 eV above the measured edge of absorption.", "The remaining notes are on the crystal's structure and ground state.", "In a crystal of molecules, the gap in r²SCAN+rVV10 was typically 35 to 45% narrower than by G₀W₀ in our tests."], "values": {"refractive_index_at_long_wavelengths": 1.96, "electronic_permittivity": 3.83, "refractive_index_at_589_nm": 2.06, "refractive_index_at_589_nm_by_polarisation": {"along b": 1.77, "at 14° from a": 2.17, "at 20° from c": 2.21}, "birefringence_at_long_wavelengths": 0.364, "birefringence_at_589_nm": 0.445, "abbe_number": 10, "onset_of_direct_absorption_at_1_per_μm_eV": 2.96, "onset_above_band_gap_eV": 0.04, "onset_of_direct_absorption_at_10_per_μm_eV": 3.59, "direct_absorption_at_589_nm_per_μm": 0, "efficiency_of_an_ideal_solar_cell_0.5_μm_thick_by_direct_absorption_percent": 4.9}, "structure": {"cell": {"a": 10.987, "b": 7.035, "c": 12.527, "beta": 123.9}, "sites": [["C", "4e", 0.0108, 0.0482, 0.3517], ["C", "4e", 0.0486, 0.5521, 0.0638], ["C", "4e", 0.2387, 0.1469, 0.3257], ["C", "4e", 0.3244, 0.6559, 0.5173], ["C", "4e", 0.3696, 0.6986, 0.436], ["C", "4e", 0.3891, 0.2163, 0.3803], ["C", "4e", 0.4224, 0.6767, 0.6496], ["C", "4e", 0.4358, 0.2397, 0.7994], ["C", "4e", 0.4892, 0.2374, 0.5135], ["H", "4e", 0.0317, 0.5972, 0.8349], ["H", "4e", 0.0652, 0.6991, 0.0459], ["H", "4e", 0.0648, 0.6138, 0.2418], ["H", "4e", 0.1572, 0.4857, 0.1193], ["H", "4e", 0.2139, 0.6053, 0.4785], ["H", "4e", 0.2946, 0.6845, 0.3327], ["H", "4e", 0.3586, 0.2562, 0.6965], ["H", "4e", 0.3866, 0.6407, 0.7121], ["H", "4e", 0.457, 0.1985, 0.578], ["S", "4e", 0.1343, 0.0528, 0.1802], ["S", "4e", 0.1817, 0.1765, 0.4285]], "relaxed_in": "r²SCAN+rVV10", "starting_structure": "a measured one from the Crystallography Open Database"}, "ground_state": {"method": "r²SCAN+rVV10", "program": "dft", "energy_above_hull_meV_per_atom": 139, "magnetic_order": "none"}, "notes_on_the_results": {"notes": ["Every transition is moved up by 0.82 eV, which makes the least direct gap 2.92 eV, as in HSE06. That is also its band gap.", "The transition across r²SCAN+rVV10's least direct gap, at Γ, is forbidden or nearly so: its Kane energy 2|p|²/m is under 0.01 eV. The first transition at that point whose mean Kane energy is 1 eV or more lies 1.29 eV higher.", "Some polarisation reaches 1 per μm at 2.94 eV, and at 3.05 eV all of them do, a spread of 0.12 eV. The first polarisation lies at 17° from c and the last at 59° from a, 82° apart.", "Up to 10 eV, the mean ε₂, smoothed by 0.1 eV, has 6 peaks, of which the lowest in energy and the most prominent are 0.78 at 3.2 eV, 5.0 at 3.8 eV, 4.2 at 4.3 eV and 5.6 at 6.3 eV.", "Sunlight (AM1.5G) offers 2.3 mA/cm² above the band gap of 2.92 eV, of which a film 500 nm thick on a mirror, with no reflection at its front, absorbs 2.1. With only the radiative loss of a perfect absorber with that gap, a film's efficiency would be 4.9%."]}, "run_times": {"this_property": ["HSE06 single point with band energies (80 atoms, 12 k-points, bands at 7 k-points): 64 s on 32 vCPUs (Intel Xeon).", "r²SCAN+rVV10 single point with independent-particle optics (80 atoms, 24 k-points, 12-point k-mesh for the optics, 308 bands, k·p interpolation between the k-points): 76 s on 16 vCPUs (Intel Xeon).", "r²SCAN+rVV10 single point with independent-particle optics (80 atoms, 24 k-points, 1 k-point for the optics, 104 empty bands): 46 s on 16 vCPUs (AMD EPYC).", "Together these used 67 vCPU-minutes."]}}